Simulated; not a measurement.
{"formula": "Np(BH4)3", "space_group": "Fm-3c", "property": "electric field gradients and quadrupole couplings", "method": {"name": "r²SCAN", "program": "dft", "known_error": "In our tests on 74 crystals, none a known magnet or with a U, 83 quadrupole couplings lay typically 10% from the measured ones, but small ones can be far off, and in four salts with nearly degenerate d orbitals Fe's Mössbauer splittings were mostly 1.6 to 3 times too large."}, "notes": ["The gradients are for atoms at rest. Vzz is the tensor's principal value of largest size. A coupling is the size of eQVzz/h, for the isotope's tabulated quadrupole moment Q (Stone, IAEA, INDC(NDS)-0833, 2021).", "Spin–orbit coupling is left out, which can move the gradients at and beside Np. In our tests it moved some heavy elements' by next to nothing, and Bi's in Bi₂Se₃ by over half.", "The gradients are those of the magnetic state, whose order, uneven filling of the orbitals or slight distortion can give a site a gradient or an asymmetry that the structure's symmetry forbids. Where it makes a site's atoms differ, the largest is given. An NQR line leaves out the hyperfine field of that order, which would split it.", "Our tests had no ²H.", "The remaining notes are on the crystal's structure and ground state.", "A partly filled 5f shell has several states in r²SCAN, and a calculation can end in one that is up to 0.1 eV per atom above the lowest, with another gap and another ranking of the magnetic orders.", "The ground state's moments on neptunium are the spins alone, without the orbital moments that spin–orbit coupling brings. The real moments on neptunium, and their order, may be quite different, or they may vanish.", "r²SCAN puts the filled 5f levels of neptunium too high and the empty ones too low, so the real gap may be much wider than r²SCAN's.", "With spin–orbit coupling a gap in r²SCAN is usually too narrow, so it needn't be nearer the real one than the gap without.", "r²SCAN can choose the wrong magnetic order, or give one to a crystal that really has none."], "values": {"sites": {"Np": {"Vzz_1e21_V_per_m2": 0.0}, "B": {"Vzz_1e21_V_per_m2": -0.23, "asymmetry": 0.0, "Vzz_axis": "along ⟨100⟩", "isotope": "11B", "quadrupole_coupling_size_MHz": 0.228, "highest_NQR_line_MHz": 0.114}, "H": {"Vzz_1e21_V_per_m2": 1.69, "asymmetry": 0.22, "isotope": "2H", "quadrupole_coupling_size_MHz": 0.117, "highest_NQR_line_MHz": 0.094}}}, "structure": {"cell": {"a": 11.307}, "sites": [["Np", "8b", 0, 0, 0], ["B", "24c", 0.25, 0, 0], ["H", "96i", 0, 0.0902, 0.1895]], "relaxed_in": "r²SCAN", "starting_structure": "a calculated one from the Alexandria database"}, "ground_state": {"method": "r²SCAN", "program": "dft", "energy_above_hull_meV_per_atom": 0, "magnetic_order": "ferromagnetic"}, "notes_on_the_results": {"notes": ["Among the atoms of B, Vzz lies along 3 different directions.", "By Löwdin's projections, B's p orbital along the axis of Vzz holds 0.93 electrons, and the two across it 0.85 each on average. These counts move charge from anions to cations, so they compare only between sites with like neighbours, and to about 0.03 electron. In our tests an imbalance of under 0.2 electron followed the gradient poorly."]}, "run_times": {"this_property": ["r²SCAN single point with electric field gradients (32 atoms, 128 k-points, spin-polarised): 20 s on 16 vCPUs (Intel Xeon).", "r²SCAN single point (32 atoms, 128 k-points, spin-polarised): 15 s on 16 vCPUs (Intel Xeon).", "Together these used 9.3 vCPU-minutes."]}}